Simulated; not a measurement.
{"formula": "BiCr(SeO3)3", "space_group": "P2_12_12_1", "property": "relaxed structure and formation energy", "method": {"name": "r²SCAN+U (U = 1 eV on Cr)", "program": "dft", "known_error": "On oxides and halides with a U in our tests, it missed measured formation enthalpies by 0.03 eV per atom and volumes by 1% on average. Its competing phases and elements may have used any of our builds. Put on one zero, their energies agreed within 0.13 meV per atom in nine of ten, but about one magnetic run in fifty ended in another state."}, "notes": ["A learned potential took the relaxation's first steps, and DFT finished it. No distortion of lower symmetry was looked for, except any that an order of spins or orbitals brings, so the crystal may be unstable against one.", "The values with spin–orbit coupling rest on a further run, with no atom moved and the spins started along c. All the others leave it out. In our tests on four compounds of Pb, formation energies lay 0.12 eV per atom below measured enthalpies on average without the coupling, and 0.03 below with it.", "The hull is built from a list of measured and predicted phases of these elements, in the same method. Most of those were relaxed by a learned potential and then loosely by DFT, which in a few left the potential's cell as it was.", "The energies of the metals with a U, and of O₂, F₂ and Cl₂, each have a shift that is fitted to measured formation enthalpies.", "A label such as Se1 counts that element's sites, in the structure's order.", "Our list of phases has no other structure of this formula, so none was compared.", "In our tests on oxides, the gap in r²SCAN with a U missed measured ones by 0.5 eV on average, and was about as often too wide as too narrow.", "With spin–orbit coupling a gap in r²SCAN+U is usually too narrow, so it needn't be nearer the real one than the gap without.", "r²SCAN+U can choose the wrong magnetic order, or give one to a crystal that really has none."], "caution": "Some of these results are doubtful; see the notes after them.", "values": {"formation_energy_eV_per_atom": -1.299, "energy_above_hull_meV_per_atom": 0, "band_gap_eV": 3.13, "gap_is_direct": false, "least_direct_gap_eV": 3.14, "density_g_per_cm3": 5.11, "volume_Å3_per_atom": 14.89, "magnetic_order": "antiferromagnetic", "kind_of_order_is_decided_in_this_method": false, "net_moment_μB_per_formula_unit": 0.0, "formation_energy_with_spin_orbit_eV_per_atom": -1.261, "band_gap_with_spin_orbit_eV": 2.71, "dimensions_of_bonding": 3, "is_polar": false, "nearest_neighbours_Å": {"Se–O": 1.69, "Cr–O": 1.97, "Bi–O": 2.2}, "neighbours": {"Bi": "7 O at 2.20 to 2.74 Å [1 more O at 3.04 Å]", "Cr": "6 O at 1.97 to 2.02 Å [CrO₆ octahedron, angles 83 to 97°]", "Se1, Se2 and Se3": "3 O at 1.69 to 1.74 Å [SeO₃ trigonal pyramid]", "O1, O3, O5 and O6": "1 Se at 1.69 to 1.71 Å and 1 Cr at 1.97 to 1.99 Å (Se–O–Cr 119 to 135°)", "O2 and O4": "1 Se at 1.73 to 1.74 Å and 2 Bi (1 at 2.24 to 2.32 and 1 at 2.63 Å)", "O7 and O8": "1 Se at 1.71 to 1.73 Å, 1 Cr at 1.98 to 2.02 Å (Se–O–Cr 116 to 134°) and 1 Bi at 2.59 to 2.74 Å", "O9": "1 Se at 1.71 Å and 1 Bi at 2.20 Å (Se–O–Bi 144°)"}, "shortest_distances_of_other_pairs_Å": {"Bi–Cr": 3.81, "Bi–Bi": 3.92}, "lowest_mixture_of_other_formulas": [{"formula": "Bi2(SeO3)3", "space_group": "P2_1/c", "share_of_atoms": 0.5, "formation_energy_eV_per_atom": -1.148, "structure_is_from": "the Materials Project"}, {"formula": "Cr2(SeO3)3", "space_group": "P6_3/m", "share_of_atoms": 0.5, "formation_energy_eV_per_atom": -1.418, "structure_is_by_analogy": true}], "energy_above_that_mixture_meV_per_atom": -17}, "structure": {"cell": {"a": 7.537, "b": 8.677, "c": 12.748}, "sites": [["Bi", "4a", 0.2163, 0.2074, 0.4701], ["Cr", "4a", 0.2477, 0.775, 0.6719], ["Se", "4a", 0.0671, 0.4482, 0.6785], ["Se", "4a", 0.0741, 0.9019, 0.2238], ["Se", "4a", 0.0906, 0.4033, 0.956], ["O", "4a", 0.0373, 0.6407, 0.6724], ["O", "4a", 0.0428, 0.396, 0.5477], ["O", "4a", 0.0521, 0.0776, 0.1672], ["O", "4a", 0.0845, 0.6028, 0.9538], ["O", "4a", 0.1219, 0.3769, 0.0858], ["O", "4a", 0.1349, 0.8857, 0.5525], ["O", "4a", 0.1418, 0.3392, 0.2936], ["O", "4a", 0.1455, 0.9019, 0.7858], ["O", "4a", 0.171, 0.7903, 0.1292]], "relaxed_in": "r²SCAN+U (U = 1 eV on Cr)", "before_relaxation": {"source": "a guess, made by putting other elements into another crystal's structure, and relaxing or resizing it with learned potentials", "space_group": "P2_12_12_1", "cell": {"a": 7.662, "b": 8.807, "c": 12.828}, "sites": [["Bi", "4a", 0.2235, 0.2147, 0.4714], ["Cr", "4a", 0.2483, 0.7768, 0.6733], ["Se", "4a", 0.0683, 0.4466, 0.6805], ["Se", "4a", 0.0749, 0.9014, 0.2262], ["Se", "4a", 0.0869, 0.402, 0.9582], ["O", "4a", 0.0446, 0.6368, 0.6713], ["O", "4a", 0.0463, 0.3914, 0.5505], ["O", "4a", 0.0564, 0.075, 0.1697], ["O", "4a", 0.078, 0.5992, 0.9659], ["O", "4a", 0.1153, 0.3644, 0.0858], ["O", "4a", 0.1342, 0.8845, 0.5552], ["O", "4a", 0.1376, 0.336, 0.2938], ["O", "4a", 0.1428, 0.9026, 0.7857], ["O", "4a", 0.1753, 0.7947, 0.1323]]}}, "notes_on_the_results": {"notes": ["The lowest orders that were compared lie within 1 meV per magnetic atom of each other, so in this method the crystal would order only below about 10 K, if at all, unless other pairs of spins couple more strongly.", "Through its 7 O, Bi shares edges with 2 Bi, 1 Cr and 1 Se, and corners with 5 Se. Through its 6 O, Cr shares an edge with 1 Bi, and corners with 6 Se. Through its 3 O, Se1 shares an edge with 1 Bi, and corners with 1 Bi and 2 Cr. Through their 3 O, Se2 and Se3 each share corners with 2 Bi and 2 Cr.", "The formation energy is relative to rhombohedral Bi, Cr's fitted energy, trigonal Se and O₂'s fitted energy.", "The relaxed crystal is itself among the listed phases, one built by analogy with a form of BiFeSe₃O₉.", "The magnetic order is undecided, since the lowest states are too close to rank with confidence.", "The gap depends on the order: in r²SCAN+U and on the same k-points, another state, with a net moment of 3.0 μB per formula unit, has a gap that is 0.23 eV narrower.", "Occupations of the d shells' natural orbitals, out of 1 for each spin, with U = 1 eV on Cr: Cr, majority 0.98, 0.97 × 2, 0.30, 0.28 and minority 0.23, 0.22, 0.09, 0.08, 0.07.", "The band gap is indirect, from Γ to a point near k = (0.19, 0, 0.03). At their nearest, the two edges' k-points lie 0.15 Å⁻¹ apart. The least direct gap lies at a point near k = (0.15, 0, 0.03). Here k is in the reciprocal axes of the conventional cell.", "Its band edges weren't searched for again with spin–orbit coupling, so its gap with that may be too wide."]}, "run_times": {"relaxation_and_ground_state": ["The learned potential PET-OMat, first guess at the structure, which DFT may not use (56 atoms): 16 s on 4 vCPUs (AMD EPYC).", "r²SCAN+U single point, 19 runs: from 29 s (112 atoms, 9 k-points, spin-polarised, light settings) to 3.9 min (56 atoms, 48 k-points, spin-polarised) on 16 vCPUs, summing to 21 min.", "r²SCAN+U relaxation (56 atoms, 18 k-points, spin-polarised, 8 steps): 70 s on 16 vCPUs (AMD EPYC).", "r²SCAN+U single point with band energies, 4 runs (56 atoms, spin-polarised): from 72 s (8 k-points, bands at 20 k-points) to 8.0 min (48 k-points, bands at 60 k-points) on 16 vCPUs (Intel Xeon), summing to 19 min.", "r²SCAN+U+SOC single point with band energies (56 atoms, 8 k-points, bands at 20 k-points): 7.7 min on 16 vCPUs (Intel Xeon).", "Together these used 13 vCPU-hours."]}}